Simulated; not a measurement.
{"formula": "Na6H5Cl", "space_group": "C2/m", "property": "spin–orbit splittings at the band edges", "method": {"name": "r²SCAN with spin–orbit coupling", "program": "dft", "known_error": "In our tests on 11 semiconductors with no atom heavier than tellurium, r²SCAN's split-off energies were typically 5% under the measured ones (in Carrier and Wei, arXiv:cond-mat/0403409), while its gaps are usually too narrow, and its spin splittings have had only one test against measurement (Sakano et al., arXiv:1205.3005)."}, "notes": ["The bands, and so the gap, were made self-consistent with spin–orbit coupling, with no atom moved.", "The crystal has an inversion, which with time reversal keeps every level twofold, so no band's spins are split.", "Coordinates of k are in the reciprocal axes of the conventional cell.", "The remaining notes are on the crystal's structure and ground state.", "The gap in r²SCAN is typically 20 to 30% too narrow, by our tests."], "structure": {"cell": {"a": 6.123, "b": 10.636, "c": 6.092, "beta": 109.39}, "sites": [["Na", "4i", 0.2319, 0, 0.769], ["Na", "8j", 0.2332, 0.18, 0.2448], ["H", "2a", 0, 0, 0], ["H", "4g", 0, 0.3301, 0], ["H", "4h", 0, 0.1669, 0.5], ["Cl", "2d", 0, 0.5, 0.5]], "relaxed_in": "r²SCAN", "starting_structure": "a calculated one from the Alexandria database"}, "values": {"r²SCAN_gap_without_the_coupling_eV": 4.67, "r²SCAN_gap_with_the_coupling_eV": 4.67, "valence_top_at": "near k = (0.3, 0.01, 0.29)", "conduction_bottom_at": "zone-boundary point k = (0, 1, 0)", "valence_spin_splitting_meV": 0, "valence_spin_splitting_coefficient_α_eV_Å": 0, "conduction_spin_splitting_meV": 0, "conduction_spin_splitting_coefficient_α_eV_Å": 0}, "ground_state": {"method": "r²SCAN", "program": "dft", "energy_above_hull_meV_per_atom": 30, "magnetic_order": "none"}, "notes_on_the_results": {"notes": ["Without the coupling, neither edge is a threefold level that lies clear of the other bands, so no split-off energy is given."]}, "run_times": {"this_property": ["r²SCAN+SOC single point with band energies (12 atoms, 60 k-points, with a search for the band edges over many further k-points): 10 s on 16 vCPUs (Intel Xeon)."]}}